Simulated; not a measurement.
{"formula": "Sc3Au4Zn2", "space_group": "C2/m", "property": "electric field gradients and quadrupole couplings", "method": {"name": "r²SCAN", "program": "dft", "known_error": "These runs use's own PAW data, which differ from the ground state's."}, "notes": ["The gradients are for atoms at rest. Vzz is the tensor's principal value of largest size. A coupling is the size of eQVzz/h, for the isotope's tabulated quadrupole moment Q (Stone, IAEA, INDC(NDS)-0833, 2021). A site's number counts its element's sites in the structure's order.", "Spin–orbit coupling is left out, which can move the gradients at and beside Au. In our tests it moved some heavy elements' by next to nothing, and Bi's in Bi₂Se₃ by over half."], "caution": "Some of these results are doubtful; see the notes after them.", "values": {"sites": {"Sc1": {"Vzz_1e21_V_per_m2": -1.0, "asymmetry": 0.07, "isotope": "45Sc", "quadrupole_coupling_size_MHz": 5.31, "highest_NQR_line_MHz": 1.14}, "Sc2": {"Vzz_1e21_V_per_m2": 1.99, "asymmetry": 0.55, "isotope": "45Sc", "quadrupole_coupling_size_MHz": 10.6, "highest_NQR_line_MHz": 2.19}, "Au1": {"Vzz_1e21_V_per_m2": -9.15, "asymmetry": 0.53, "Vzz_axis": "at 28° to its shortest bond (to Zn)", "isotope": "197Au", "quadrupole_coupling_size_MHz": 121, "highest_NQR_line_MHz": 63.2}, "Au2": {"Vzz_1e21_V_per_m2": 3.77, "asymmetry": 0.87, "Vzz_axis": "at 74° to its shortest bond (to Zn)", "isotope": "197Au", "quadrupole_coupling_size_MHz": 49.8, "highest_NQR_line_MHz": 27.9}, "Zn": {"Vzz_1e21_V_per_m2": -2.29, "asymmetry": 0.59, "isotope": "67Zn", "quadrupole_coupling_size_MHz": 6.76, "highest_NQR_line_MHz": 1.91}}}, "structure": {"cell": {"a": 8.376, "b": 4.693, "c": 8.474, "beta": 99.64}, "sites": [["Sc", "2a", 0, 0, 0], ["Sc", "4i", 0.3715, 0, 0.2583], ["Au", "4i", 0.0503, 0, 0.3388], ["Au", "4i", 0.3123, 0, 0.9177], ["Zn", "4i", 0.2716, 0, 0.5971]], "relaxed_in": "r²SCAN", "starting_structure": "a calculated one from the Alexandria database"}, "ground_state": {"method": "r²SCAN", "program": "dft", "energy_above_hull_meV_per_atom": 49, "magnetic_order": "none"}, "notes_on_the_results": {"notes": ["By Löwdin's projections in the DFT code, Au1's d orbitals hold 9.64 electrons, and dxy + dx²−y² − (dxz + dyz)/2 − dz² is +0.01, with z along the axis of Vzz; Au2's d orbitals hold 9.63 electrons, and dxy + dx²−y² − (dxz + dyz)/2 − dz² is 0.00, with z along the axis of Vzz. These counts move charge from anions to cations, so they compare only between sites with like neighbours, and to about 0.03 electron. A positive imbalance makes Vzz more positive, but uneven p orbitals, which aren't counted, often outweigh it.", "The gradient at Au1 and Au2 is less sure than the known error says. Those of linear gold(I) were 11 to 38% too small, and those of square-planar gold(III) up to 1.9 mm/s off, most of all where the measured one is near zero.", "At Sc1, Sc2 and Zn, a coarser mesh of k-points may change the gradient by up to a quarter, or by 0.04 × 10²¹ V/m² where it is small.", "Where the asymmetry is near 1, Vzz's sign and axis say little.", "The remaining notes are on the crystal's structure and ground state.", "Another structure of this formula, one built by analogy with a form of Y₃Au₄Zn₂, in space group Amm2, lies 18 meV per atom below the crystal."]}, "run_times": {"this_property": ["r²SCAN single point with electric field gradients (9 atoms, 2,400 k-points): 49 s on 16 vCPUs (Intel Xeon).", "r²SCAN single point with electric field gradients on a coarser k-mesh as a check (9 atoms, 1,176 k-points): 78 s on 4 vCPUs (Intel Xeon).", "r²SCAN single point (9 atoms, 576 k-points): 22 s on 16 vCPUs (Intel Xeon).", "Together these used 24 vCPU-minutes."]}}